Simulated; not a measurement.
{"formula": "GaAl2(PO4)3", "space_group": "C2", "property": "infrared spectrum", "method": {"name": "r²SCAN, from the harmonic vibrations at Γ and the Born charges", "program": "dft", "known_error": "In our tests of r²SCAN on 200 measured infrared and Raman lines of 41 crystals, half of the frequencies were within 1.6% and nine in ten within 7%, soft ones worst, but no intensity was compared with a measurement."}, "notes": ["By symmetry, the optical modes are 25A + 26B, seen in both Raman and infrared spectra.", "Only a few kinds of bond are examined in naming a mode's motion, so it may also stretch others.", "The lines are at their harmonic, transverse frequencies. Stability away from Γ wasn't calculated. Intensities are areas, averaged over directions and for a mole of the formula as it's written. A relative one has the largest as 100. Brackets give the direction of the field that is absorbed. Only the main shares of the kinetic energy are given.", "The remaining notes are on the crystal's structure and ground state.", "The gap in r²SCAN is typically 20 to 30% too narrow, by our tests."], "caution": "Some of these results are doubtful; see the notes after them.", "structure": {"cell": {"a": 8.539, "b": 4.942, "c": 10.993, "beta": 90.58}, "sites": [["Ga", "2a", 0, 0.0021, 0], ["Al", "4c", 0.2304, 0.6976, 0.3329], ["P", "2b", 0, 0.0005, 0.5], ["P", "4c", 0.2292, 0.6994, 0.8322], ["O", "4c", 0.06, 0.8204, 0.3974], ["O", "4c", 0.0674, 0.7994, 0.8721], ["O", "4c", 0.1304, 0.1819, 0.55], ["O", "4c", 0.1589, 0.212, 0.0578], ["O", "4c", 0.2068, 0.3771, 0.2699], ["O", "4c", 0.2108, 0.4106, 0.7849]], "relaxed_in": "r²SCAN", "starting_structure": "a calculated one from the Materials Project"}, "values": {"infrared_active_lines": 51, "strongest_line_cm-1": 1099, "its_intensity_km_per_mol": 1812, "total_intensity_km_per_mol": 13214, "highest_polar_longitudinal_frequency_cm-1": 1240, "lines": [{"frequency_cm-1": 52, "symmetry": "B (⊥ b)", "relative_intensity": 0, "raman_active": true, "kinetic_energy": "O 60%, P 17%"}, {"frequency_cm-1": 106, "symmetry": "A (∥ b)", "relative_intensity": 0, "raman_active": true, "kinetic_energy": "O 65%, P 19%", "motion": "shifts PO₄ groups"}, {"frequency_cm-1": 109, "symmetry": "B (⊥ b)", "relative_intensity": 0, "raman_active": true, "kinetic_energy": "O 79%, P 16%"}, {"frequency_cm-1": 121, "symmetry": "B (⊥ b)", "relative_intensity": 0, "raman_active": true, "kinetic_energy": "O 67%, Ga 16%", "motion": "turns PO₄ groups"}, {"frequency_cm-1": 124, "symmetry": "A (∥ b)", "relative_intensity": 0, "raman_active": true, "kinetic_energy": "O 78%", "motion": "turns PO₄ groups"}, {"frequency_cm-1": 140, "symmetry": "B (⊥ b)", "relative_intensity": 0, "raman_active": true, "kinetic_energy": "O 80%", "motion": "turns PO₄ groups"}, {"frequency_cm-1": 142, "symmetry": "A (∥ b)", "relative_intensity": 0, "raman_active": true, "kinetic_energy": "O 70%, P 15%"}, {"frequency_cm-1": 154, "symmetry": "B (⊥ b)", "relative_intensity": 2, "raman_active": true, "kinetic_energy": "O 73%"}, {"frequency_cm-1": 160, "symmetry": "A (∥ b)", "relative_intensity": 0, "raman_active": true, "kinetic_energy": "O 72%, P 25%", "motion": "shifts PO₄ groups"}, {"frequency_cm-1": 186, "symmetry": "A (∥ b)", "relative_intensity": 0, "raman_active": true, "kinetic_energy": "O 88%", "motion": "turns PO₄ groups"}, {"frequency_cm-1": 200, "symmetry": "B (⊥ b)", "relative_intensity": 2, "raman_active": true, "kinetic_energy": "O 83%", "motion": "turns PO₄ groups"}, {"frequency_cm-1": 225, "symmetry": "A (∥ b)", "relative_intensity": 0, "raman_active": true, "kinetic_energy": "O 59%, Al 20%, Ga 15%"}, {"frequency_cm-1": 229, "symmetry": "B (⊥ b)", "relative_intensity": 8, "raman_active": true, "kinetic_energy": "O 58%, Ga 36%"}, {"frequency_cm-1": 290, "symmetry": "B (⊥ b)", "relative_intensity": 6, "raman_active": true, "kinetic_energy": "O 69%, Al 17%"}, {"frequency_cm-1": 291, "symmetry": "A (∥ b)", "relative_intensity": 0, "raman_active": true, "kinetic_energy": "O 69%, Ga 16%"}, {"frequency_cm-1": 305, "symmetry": "B (⊥ b)", "relative_intensity": 9, "raman_active": true, "kinetic_energy": "O 65%, Ga 22%"}, {"frequency_cm-1": 315, "symmetry": "A (∥ b)", "relative_intensity": 0, "raman_active": true, "kinetic_energy": "O 85%"}, {"frequency_cm-1": 358, "symmetry": "A (∥ b)", "relative_intensity": 4, "raman_active": true, "kinetic_energy": "O 49%, Al 46%"}, {"frequency_cm-1": 399, "symmetry": "B (⊥ b)", "relative_intensity": 2, "raman_active": true, "kinetic_energy": "O 80%"}, {"frequency_cm-1": 414, "symmetry": "A (∥ b)", "relative_intensity": 4, "raman_active": true, "kinetic_energy": "O 88%", "motion": "bends PO₄ groups"}, {"frequency_cm-1": 424, "symmetry": "A (∥ b)", "relative_intensity": 19, "raman_active": true, "kinetic_energy": "O 74%", "motion": "bends PO₄ groups"}, {"frequency_cm-1": 429, "symmetry": "B (⊥ b)", "relative_intensity": 7, "raman_active": true, "kinetic_energy": "O 61%, Al 24%"}, {"frequency_cm-1": 438, "symmetry": "A (∥ b)", "relative_intensity": 11, "raman_active": true, "kinetic_energy": "O 85%", "motion": "bends PO₄ groups"}, {"frequency_cm-1": 450, "symmetry": "B (⊥ b)", "relative_intensity": 3, "raman_active": true, "kinetic_energy": "O 75%", "motion": "bends PO₄ groups"}, {"frequency_cm-1": 456, "symmetry": "B (⊥ b)", "relative_intensity": 12, "raman_active": true, "kinetic_energy": "O 85%", "motion": "bends PO₄ groups"}, {"frequency_cm-1": 458, "symmetry": "A (∥ b)", "relative_intensity": 7, "raman_active": true, "kinetic_energy": "O 89%", "motion": "bends PO₄ groups"}, {"frequency_cm-1": 460, "symmetry": "A (∥ b)", "relative_intensity": 5, "raman_active": true, "kinetic_energy": "O 87%", "motion": "bends PO₄ groups"}, {"frequency_cm-1": 461, "symmetry": "B (⊥ b)", "relative_intensity": 25, "raman_active": true, "kinetic_energy": "O 66%, Al 24%", "motion": "bends PO₄ groups"}, {"frequency_cm-1": 520, "symmetry": "B (⊥ b)", "relative_intensity": 26, "raman_active": true, "kinetic_energy": "O 59%, Al 28%"}, {"frequency_cm-1": 562, "symmetry": "A (∥ b)", "relative_intensity": 0, "raman_active": true, "kinetic_energy": "O 51%, Al 33%, P 16%"}, {"frequency_cm-1": 613, "symmetry": "B (⊥ b)", "relative_intensity": 6, "raman_active": true, "kinetic_energy": "O 51%, P 38%", "motion": "bends PO₄ groups"}, {"frequency_cm-1": 635, "symmetry": "A (∥ b)", "relative_intensity": 0, "raman_active": true, "kinetic_energy": "O 47%, P 25%, Al 24%"}, {"frequency_cm-1": 645, "symmetry": "B (⊥ b)", "relative_intensity": 14, "raman_active": true, "kinetic_energy": "O 54%, P 31%", "motion": "bends PO₄ groups"}, {"frequency_cm-1": 669, "symmetry": "A (∥ b)", "relative_intensity": 10, "raman_active": true, "kinetic_energy": "O 57%, P 28%", "motion": "bends PO₄ groups"}, {"frequency_cm-1": 692, "symmetry": "B (⊥ b)", "relative_intensity": 6, "raman_active": true, "kinetic_energy": "O 38%, Al 33%, P 28%"}, {"frequency_cm-1": 709, "symmetry": "B (⊥ b)", "relative_intensity": 11, "raman_active": true, "kinetic_energy": "O 36%, Al 34%, P 30%", "motion": "stretches Al–O"}, {"frequency_cm-1": 717, "symmetry": "A (∥ b)", "relative_intensity": 5, "raman_active": true, "kinetic_energy": "O 42%, Al 29%, P 29%", "motion": "bends PO₄ groups"}, {"frequency_cm-1": 724, "symmetry": "B (⊥ b)", "relative_intensity": 6, "raman_active": true, "kinetic_energy": "O 39%, Al 31%, P 29%", "motion": "bends PO₄ groups"}, {"frequency_cm-1": 747, "symmetry": "A (∥ b)", "relative_intensity": 0, "raman_active": true, "kinetic_energy": "O 39%, Al 32%, P 29%", "motion": "bends PO₄ groups"}, {"frequency_cm-1": 1047, "symmetry": "B (⊥ b)", "relative_intensity": 79, "raman_active": true, "kinetic_energy": "O 67%, P 32%", "motion": "stretches P–O antisymmetrically"}, {"frequency_cm-1": 1052, "symmetry": "A (∥ b)", "relative_intensity": 25, "raman_active": true, "kinetic_energy": "O 66%, P 34%", "motion": "stretches P–O antisymmetrically"}, {"frequency_cm-1": 1071, "symmetry": "B (⊥ b)", "relative_intensity": 80, "raman_active": true, "kinetic_energy": "O 78%, P 20%", "motion": "stretches P–O"}, {"frequency_cm-1": 1082, "symmetry": "A (∥ b)", "relative_intensity": 1, "raman_active": true, "kinetic_energy": "O 97%", "motion": "stretches P–O symmetrically"}, {"frequency_cm-1": 1096, "symmetry": "B (⊥ b)", "relative_intensity": 84, "raman_active": true, "kinetic_energy": "O 67%, P 32%", "motion": "stretches P–O antisymmetrically"}, {"frequency_cm-1": 1099, "symmetry": "A (∥ b)", "relative_intensity": 100, "raman_active": true, "kinetic_energy": "O 69%, P 30%", "motion": "stretches P–O antisymmetrically"}, {"frequency_cm-1": 1099, "symmetry": "B (⊥ b)", "relative_intensity": 17, "raman_active": true, "kinetic_energy": "O 71%, P 28%", "motion": "stretches P–O antisymmetrically"}, {"frequency_cm-1": 1106, "symmetry": "A (∥ b)", "relative_intensity": 28, "raman_active": true, "kinetic_energy": "O 71%, P 28%", "motion": "stretches P–O antisymmetrically"}, {"frequency_cm-1": 1109, "symmetry": "B (⊥ b)", "relative_intensity": 86, "raman_active": true, "kinetic_energy": "O 79%, P 18%", "motion": "stretches P–O"}, {"frequency_cm-1": 1127, "symmetry": "A (∥ b)", "relative_intensity": 14, "raman_active": true, "kinetic_energy": "O 91%", "motion": "stretches P–O"}, {"frequency_cm-1": 1213, "symmetry": "A (∥ b)", "relative_intensity": 0, "raman_active": true, "kinetic_energy": "O 66%, P 32%", "motion": "stretches P–O antisymmetrically"}, {"frequency_cm-1": 1222, "symmetry": "B (⊥ b)", "relative_intensity": 2, "raman_active": true, "kinetic_energy": "O 66%, P 34%", "motion": "stretches P–O antisymmetrically"}]}, "ground_state": {"method": "r²SCAN", "program": "dft", "energy_above_hull_meV_per_atom": 0, "magnetic_order": "none"}, "notes_on_the_results": {"notes": ["The second strongest line, at 1109 cm⁻¹, is 86% as strong as the strongest, so a small error could make them change places.", "The Born charges, as means over directions and each element's atoms, are 2.91 for Ga, 2.95 for Al, 3.60 for P and −1.63 for O. A line's dipole needn't follow from the mean Born charges, since their principal values run from −2.79 to −0.95 for O."]}, "run_times": {"this_property": ["r²SCAN DFPT Γ-point phonons, permittivity and Born charges with their ground state (18 atoms, 50 k-points, further k-points of its own for the field's response): 50 s on 16 vCPUs (Intel Xeon)."]}}